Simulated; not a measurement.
{"material": "amorphous SiO₂/largely crystalline HfO₂ with an oxide layer of 75% Po and 25% La", "family": "dipole layers between amorphous silica and largely crystalline hafnia", "design": {"dopant": "La", "codopant": "Po", "share": 75}, "added_cations_1e14_per_cm2": {"La": 1.81, "Po": 5.44}, "method": "Learned potentials made this structure. NEP89 quenched the two films, and PET-MAD relaxed them, and then, with every mass set to 25 u, melted the middle of the stack at 5000 K, held it at 3200 K for 4.5 ps, cooled it to 1400 K in 9 ps and then to 100 K, and relaxed it. r²SCAN at 500 eV (PAW, Γ point, dipole correction) then relaxed it for up to 12 steps, towards 0.12 eV/Å. Atoms tagged 0 stayed where the potentials put them, and those tagged 2 moved as one body. The undoped stacks' and crystalline oxides' values were calculated beforehand in the DFT code, with the same PAW files. A threshold shift is the vacuum step of a blank, which is the same stack with a layer of HfO₂, less this stack's.", "check_against_measurements": "This method missed its check: for six elements, differences between mean shifts were 0.32 V off, where 0.25 was allowed and predicting no change gives 0.44. That supports a large change's direction, and not its size. The other quantities are unchecked. No measured shift was compared for Po.", "limits": "There is no silicon channel, gate metal or fixed charge, and the layer was put at the interface by hand. The potentials have no explicit long-range electrostatics. PET-MAD's energies favour large dipoles more than r²SCAN's do, so it probably exaggerates differences between layers. The slab's free faces can set its gap. The melt's height is fixed by an assumed volume for each oxide, which the added thickness mostly repeats.", "note": "This is one small glass. Its step scatters from glass to glass by 0.6 to 1.2 V, depending on the layer, so only the mean of many is a prediction. A state's shares are as the DFT code divides it among the atoms, and another division would give other shares.", "zero_of_the_shifts": "The blank only adds HfO₂ to HfO₂, which should shift nothing, yet its vacuum step lies 0.26 ± 0.05 V from that of the stack with no layer, for an unknown cause. So the zero of these shifts is unsure by about that much, and those from the blank were mostly more negative than the measured ones.", "threshold_shift_of_all_cells_V": {"mean": -0.697, "standard_error": 0.066, "cells": 127, "mean_from_the_stack_with_no_layer": -0.438}, "r2SCAN": {"vacuum_step_hafnia_less_silica_eV": -1.661, "slab_gap_eV": 1.983, "highest_filled_state_shares": {"Si": 0.03, "O": 0.83, "Hf": 0.0, "Po": 0.13, "La": 0.01}, "lowest_empty_state_shares": {"Si": 0.01, "O": 0.45, "Hf": 0.02, "Po": 0.51, "La": 0.0}, "threshold_shift_V": 0.257, "largest_force_left_eV_per_angstrom": 0.082, "dopants": {"La": {"effective_coordination_number": 5.56, "oxygen_bond_angstrom": 2.43, "share_of_its_oxygens_on_Si": 0.46, "share_of_its_oxygens_on_Hf": 0.38}, "Po": {"effective_coordination_number": 3.96, "oxygen_bond_angstrom": 2.115, "share_of_its_oxygens_on_Si": 0.5, "share_of_its_oxygens_on_Hf": 0.27}}, "Si_O_Si_bridges": 41, "oxygens_on_one_Si": 14, "O_O_bonds": 0}, "structure_from_the_learned_potentials": {"cell_angstrom": [10.5, 10.5, 29.0], "elements": "Si O Si O O Si Si O Si O O O O Si O Si O O O O Si O Si O O Si Si Si O O O O Si O O Si O O O Si O O O Si O Si O O O O O O O Si Si O O O O O O O Si Si Si O Si O O Si O O O Hf O O O Hf Hf O Hf O O O O O O O O O O Hf O O O Hf O O O Hf O O O O O Hf O O O Hf O Hf O Hf Hf O Hf O O O O O Hf Hf O Hf Hf O O O Hf O Hf Hf O O Hf O O O Hf O Hf Hf O O Po O O Po Po Po O O O O O La O Po La O O Po O O O", "tags": "00001100011011111111101000011110101011010100110101001100111000000000110012211121221212212221111111212211222122122122121112221111221221122122211111111111111111111111111", "positions_angstrom": [[4.75, 7.036, 8.4], [2.42, 5.132, 5.654], [0.911, 1.338, 5.919], [9.968, 1.146, 5.15], [8.546, 1.01, 11.676], [7.164, 5.488, 9.06], [4.015, 5.354, 6.032], [6.361, 6.863, 8.61], [9.177, 10.267, 5.583], [10.13, 7.984, 9.494], [3.633, 10.261, 14.156], [8.077, 5.046, 7.752], [6.092, 10.34, 11.465], [4.649, 0.46, 11.019], [6.123, 4.508, 9.802], [9.505, 8.552, 10.839], [2.771, 4.589, 10.252], [8.214, 5.919, 10.249], [4.662, 0.942, 9.446], [2.07, 8.742, 9.332], [1.572, 4.685, 9.16], [4.184, 5.686, 7.64], [3.042, 8.345, 10.557], [8.884, 2.545, 7.865], [4.571, 6.675, 5.244], [6.017, 2.934, 6.007], [1.333, 4.062, 6.248], [7.496, 0.19, 10.735], [2.36, 7.516, 11.76], [5.617, 1.518, 15.156], [3.621, 9.729, 11.164], [9.097, 10.41, 7.223], [8.846, 3.994, 14.044], [2.568, 8.235, 5.263], [4.477, 1.719, 12.043], [8.727, 3.839, 6.891], [10.41, 9.676, 11.625], [7.172, 1.04, 9.393], [7.56, 3.459, 5.802], [8.15, 6.203, 11.816], [10.188, 4.301, 6.254], [7.606, 2.976, 14.193], [1.618, 2.688, 5.413], [0.97, 7.788, 8.616], [1.408, 6.254, 8.725], [10.116, 0.758, 11.22], [4.386, 8.223, 7.34], [3.927, 6.677, 13.684], [6.209, 0.022, 7.258], [9.963, 0.709, 9.611], [0.701, 8.116, 7.081], [10.209, 9.089, 5.062], [0.296, 4.06, 9.924], [2.32, 7.004, 13.332], [6.171, 10.5, 5.628], [0.667, 1.459, 7.518], [6.616, 6.65, 12.278], [8.091, 9.216, 10.435], [4.176, 7.355, 9.897], [5.818, 1.536, 5.167], [7.659, 10.104, 5.053], [1.819, 3.884, 7.769], [4.148, 8.184, 5.717], [5.887, 1.155, 8.368], [1.2, 8.951, 5.777], [4.926, 4.071, 5.614], [9.696, 1.158, 8.109], [5.078, 9.391, 5.127], [0.735, 1.711, 11.789], [6.904, 2.42, 15.558], [1.77, 10.483, 5.788], [5.759, 2.565, 7.577], [3.732, 2.825, 18.858], [4.3, 2.556, 23.523], [0.3, 9.56, 21.935], [6.728, 2.495, 18.462], [1.398, 6.342, 18.084], [5.676, 9.521, 19.864], [6.966, 7.806, 22.42], [9.05, 4.776, 15.443], [4.302, 6.054, 23.522], [3.157, 0.806, 23.945], [1.543, 0.834, 20.296], [5.599, 7.804, 23.892], [8.616, 4.968, 12.749], [0.302, 6.058, 21.934], [5.55, 9.558, 21.936], [9.568, 5.549, 17.917], [0.347, 4.306, 23.889], [8.076, 2.556, 22.131], [8.078, 6.056, 22.129], [2.398, 9.624, 15.599], [6.848, 7.823, 20.296], [7.628, 9.063, 14.093], [4.383, 0.474, 19.442], [5.563, 6.267, 19.714], [6.804, 0.761, 20.299], [4.321, 8.042, 19.844], [8.406, 4.306, 23.942], [0.215, 5.979, 19.756], [5.547, 2.557, 21.936], [3.158, 7.807, 23.944], [6.897, 9.531, 18.222], [1.518, 7.739, 20.26], [0.297, 2.555, 21.932], [9.551, 2.555, 23.519], [3.155, 4.307, 23.947], [1.056, 2.236, 18.219], [5.597, 4.305, 23.892], [9.554, 9.555, 23.523], [7.962, 1.468, 16.342], [9.551, 6.055, 23.52], [0.35, 0.807, 23.892], [7.899, 4.283, 18.557], [1.715, 4.306, 22.419], [2.828, 9.557, 22.132], [2.664, 1.143, 18.48], [5.55, 6.056, 21.935], [9.481, 0.866, 20.009], [0.263, 10.15, 15.35], [9.178, 2.689, 18.177], [8.408, 0.808, 23.947], [4.302, 9.556, 23.521], [6.965, 0.806, 22.421], [4.209, 6.045, 18.325], [0.261, 9.624, 19.71], [8.276, 7.987, 18.148], [1.701, 8.182, 14.281], [2.825, 2.557, 22.134], [2.829, 6.055, 22.132], [5.327, 2.385, 19.816], [5.598, 0.808, 23.894], [1.714, 0.805, 22.417], [2.864, 7.652, 18.478], [4.974, 4.025, 13.976], [8.077, 9.556, 22.139], [1.716, 7.806, 22.418], [2.722, 3.401, 12.754], [8.408, 7.803, 23.946], [0.349, 7.807, 23.891], [6.964, 4.306, 22.418], [1.307, 4.316, 20.3], [8.086, 0.868, 18.493], [0.021, 2.674, 19.845], [1.351, 5.749, 13.523], [9.228, 7.425, 12.008], [0.895, 3.828, 12.084], [6.28, 6.691, 15.147], [1.804, 9.589, 18.348], [3.861, 1.852, 14.101], [0.34, 5.704, 16.225], [9.643, 8.623, 14.526], [6.369, 4.357, 20.142], [9.431, 9.807, 18.093], [10.184, 3.102, 13.838], [1.274, 3.989, 16.218], [6.457, 3.867, 16.358], [4.592, 4.514, 11.51], [9.56, 7.78, 19.638], [5.864, 8.036, 13.653], [0.04, 2.037, 16.141], [3.386, 8.321, 16.66], [9.195, 4.392, 20.092], [4.943, 5.174, 15.626], [7.063, 6.212, 18.298], [2.538, 0.986, 16.405], [9.061, 7.789, 16.278]]}, "structure_after_r2SCAN": {"cell_angstrom": [10.5, 10.5, 29.0], "elements": "Si O Si O O Si Si O Si O O O O Si O Si O O O O Si O Si O O Si Si Si O O O O Si O O Si O O O Si O O O Si O Si O O O O O O O Si Si O O O O O O O Si Si Si O Si O O Si O O O Hf O O O Hf Hf O Hf O O O O O O O O O O Hf O O O Hf O O O Hf O O O O O Hf O O O Hf O Hf O Hf Hf O Hf O O O O O Hf Hf O Hf Hf O O O Hf O Hf Hf O O Hf O O O Hf O Hf Hf O O Po O O Po Po Po O O O O O La O Po La O O Po O O O", "tags": "00001100011011111111101000011110101011010100110101001100111000000000110012211121221212212221111111212211222122122122121112221111221221122122211111111111111111111111111", "positions_angstrom": [[4.75, 7.036, 8.4], [2.42, 5.132, 5.654], [0.911, 1.338, 5.919], [9.968, 1.146, 5.15], [8.562, 1.034, 11.684], [7.166, 5.495, 9.048], [4.015, 5.354, 6.032], [6.361, 6.863, 8.61], [9.177, 10.267, 5.583], [10.131, 7.988, 9.49], [3.615, 10.272, 13.97], [8.077, 5.046, 7.752], [6.078, 10.4, 11.47], [4.636, 0.479, 10.951], [6.131, 4.516, 9.804], [9.485, 8.599, 10.796], [2.591, 4.508, 10.323], [8.198, 5.989, 10.218], [4.632, 0.881, 9.367], [2.065, 8.793, 9.263], [1.466, 4.684, 9.134], [4.184, 5.686, 7.64], [3.019, 8.382, 10.493], [8.884, 2.545, 7.865], [4.571, 6.675, 5.244], [6.017, 2.934, 6.007], [1.333, 4.062, 6.248], [7.485, 0.24, 10.742], [2.209, 7.619, 11.655], [5.564, 1.634, 15.209], [3.648, 9.72, 11.133], [9.097, 10.41, 7.223], [8.746, 4.024, 13.876], [2.568, 8.235, 5.263], [4.417, 1.79, 11.871], [8.727, 3.839, 6.891], [10.399, 9.705, 11.608], [7.151, 1.101, 9.414], [7.56, 3.459, 5.802], [8.057, 6.324, 11.764], [10.188, 4.301, 6.254], [7.464, 3.057, 13.952], [1.618, 2.688, 5.413], [0.97, 7.788, 8.616], [1.443, 6.268, 8.736], [10.123, 0.791, 11.192], [4.386, 8.223, 7.34], [3.791, 6.705, 13.536], [6.209, 0.022, 7.258], [9.938, 0.692, 9.6], [0.701, 8.116, 7.081], [10.209, 9.089, 5.062], [0.136, 4.138, 9.828], [2.218, 7.059, 13.197], [6.171, 10.5, 5.628], [0.667, 1.459, 7.518], [6.544, 6.818, 12.184], [8.075, 9.271, 10.403], [4.137, 7.343, 9.885], [5.818, 1.536, 5.167], [7.659, 10.104, 5.053], [1.819, 3.884, 7.769], [4.148, 8.184, 5.717], [5.887, 1.155, 8.368], [1.2, 8.951, 5.777], [4.926, 4.071, 5.614], [9.696, 1.158, 8.109], [5.078, 9.391, 5.127], [0.786, 1.732, 11.677], [6.899, 2.525, 15.393], [1.77, 10.483, 5.788], [5.759, 2.565, 7.577], [4.014, 3.047, 18.303], [4.557, 2.762, 23.069], [0.557, 9.765, 21.481], [6.959, 2.65, 18.068], [1.58, 6.541, 17.586], [5.861, 9.734, 19.418], [7.223, 8.012, 21.966], [9.099, 4.662, 15.336], [4.56, 6.26, 23.068], [3.414, 1.012, 23.491], [1.834, 0.956, 19.821], [5.856, 8.01, 23.439], [8.516, 5.114, 12.71], [0.559, 6.264, 21.48], [5.807, 9.764, 21.482], [9.76, 5.741, 17.575], [0.604, 4.512, 23.436], [8.333, 2.762, 21.677], [8.335, 6.262, 21.676], [2.38, 9.698, 15.442], [7.101, 8.045, 19.819], [7.52, 9.155, 14.002], [4.583, 0.699, 19.026], [5.803, 6.457, 19.29], [7.027, 0.945, 19.864], [4.562, 8.224, 19.376], [8.663, 4.512, 23.488], [0.434, 6.167, 19.316], [5.804, 2.763, 21.482], [3.415, 8.013, 23.49], [7.09, 9.732, 17.797], [1.778, 7.967, 19.782], [0.554, 2.761, 21.478], [9.809, 2.761, 23.065], [3.413, 4.512, 23.493], [1.296, 2.5, 17.845], [5.855, 4.511, 23.438], [9.811, 9.761, 23.069], [8.09, 1.604, 16.019], [9.808, 6.261, 23.066], [0.607, 1.013, 23.438], [8.107, 4.473, 18.093], [1.972, 4.512, 21.965], [3.085, 9.763, 21.678], [2.893, 1.403, 18.044], [5.807, 6.261, 21.481], [9.744, 1.051, 19.602], [0.308, 10.386, 15.07], [9.385, 2.862, 17.783], [8.665, 1.014, 23.493], [4.559, 9.762, 23.067], [7.222, 1.012, 21.967], [4.4, 6.157, 17.946], [0.509, 9.811, 19.259], [8.447, 8.169, 17.844], [1.573, 8.187, 14.228], [3.082, 2.763, 21.68], [3.086, 6.261, 21.679], [5.549, 2.588, 19.377], [5.855, 1.014, 23.44], [1.972, 1.011, 21.964], [3.089, 7.769, 18.041], [4.942, 4.107, 13.852], [8.334, 9.762, 21.685], [1.974, 8.012, 21.964], [2.626, 3.403, 12.86], [8.665, 8.009, 23.492], [0.606, 8.013, 23.437], [7.221, 4.512, 21.964], [1.546, 4.529, 19.845], [8.3, 1.026, 18.12], [0.204, 2.905, 19.432], [1.183, 5.836, 13.325], [9.175, 7.507, 11.985], [0.897, 3.859, 11.947], [6.214, 6.747, 15.01], [2.0, 9.764, 17.735], [3.851, 1.864, 14.008], [0.419, 5.834, 15.805], [9.623, 8.919, 14.263], [6.589, 4.548, 19.684], [9.636, 9.965, 17.714], [10.05, 3.124, 13.558], [1.472, 4.196, 15.787], [6.508, 4.039, 16.141], [4.563, 4.447, 11.468], [9.802, 7.972, 19.269], [5.782, 8.145, 13.605], [0.166, 2.255, 15.793], [3.63, 8.386, 16.223], [9.399, 4.577, 19.683], [4.904, 5.238, 15.494], [7.253, 6.398, 17.868], [2.655, 1.206, 15.972], [9.218, 7.926, 15.949]]}, "run_times": ["melt and quench of 2 cells with the learned potential PET-MAD, 64 runs (167 atoms): 2,121 to 5,614 s each on 4 vCPUs (AMD EPYC, Intel Xeon).", "r²SCAN relaxation, 128 runs (167 atoms): 525 to 2,650 s each on 16 vCPUs (AMD EPYC, Intel Xeon).", "HSE06 single point, 4 runs (167 atoms): 605 to 1,013 s each on 16 vCPUs (AMD EPYC)."]}